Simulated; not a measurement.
{"formula": "Ca2ZnGe3", "space_group": "Pmm2", "property": "electric field gradients and quadrupole couplings", "method": {"name": "r²SCAN", "program": "dft", "known_error": "In our tests on 74 crystals, 83 quadrupole couplings of various elements lay typically 10% from the measured ones, and within 25% four times in five, though small ones can be far off."}, "notes": ["The gradients are for atoms at rest. Vzz is the tensor's principal value of largest size. A coupling is the size of eQVzz/h, for the isotope's tabulated quadrupole moment Q (Stone, IAEA, INDC(NDS)-0833, 2021). A site's number counts its element's sites in the structure's order."], "values": {"sites": {"Ca1": {"Vzz_1e21_V_per_m2": -0.77, "asymmetry": 0.1, "isotope": "43Ca", "quadrupole_coupling_size_MHz": 0.755, "highest_NQR_line_MHz": 0.162}, "Ca2": {"Vzz_1e21_V_per_m2": -0.79, "asymmetry": 0.12, "isotope": "43Ca", "quadrupole_coupling_size_MHz": 0.783, "highest_NQR_line_MHz": 0.167}, "Zn": {"Vzz_1e21_V_per_m2": 4.49, "asymmetry": 0.28, "Vzz_axis": "along b", "isotope": "67Zn", "quadrupole_coupling_size_MHz": 13.3, "highest_NQR_line_MHz": 3.92}, "Ge1": {"Vzz_1e21_V_per_m2": 11.8, "asymmetry": 0.13, "isotope": "73Ge", "quadrupole_coupling_size_MHz": 56.0, "highest_NQR_line_MHz": 9.31}, "Ge2": {"Vzz_1e21_V_per_m2": 7.74, "asymmetry": 0.76, "isotope": "73Ge", "quadrupole_coupling_size_MHz": 36.7, "highest_NQR_line_MHz": 5.82}, "Ge3": {"Vzz_1e21_V_per_m2": 6.85, "asymmetry": 0.22, "isotope": "73Ge", "quadrupole_coupling_size_MHz": 32.5, "highest_NQR_line_MHz": 5.39}}}, "structure": {"cell": {"a": 4.333, "b": 4.346, "c": 7.075}, "sites": [["Ca", "1a", 0, 0, 0], ["Ca", "1c", 0.5, 0, 0.482], ["Zn", "1b", 0, 0.5, 0.664], ["Ge", "1b", 0, 0.5, 0.3241], ["Ge", "1d", 0.5, 0.5, 0.1574], ["Ge", "1d", 0.5, 0.5, 0.8121]], "relaxed_in": "r²SCAN", "starting_structure": "a calculated one from the Alexandria database"}, "ground_state": {"method": "r²SCAN", "program": "dft", "energy_above_hull_meV_per_atom": 64, "magnetic_order": "none"}, "notes_on_the_results": {"notes": ["At Ca1, Ca2, Ge1, Ge2 and Ge3, a coarser mesh of k-points may change the gradient by up to a quarter, or by 0.04 × 10²¹ V/m² where it is small."]}, "run_times": {"this_property": ["r²SCAN single point with electric field gradients (6 atoms, 3,024 k-points): 58 s on 16 vCPUs (Intel Xeon).", "r²SCAN single point with electric field gradients (6 atoms, 1,452 k-points): 66 s on 4 vCPUs (Intel Xeon).", "Together these used 20 vCPU-minutes."]}}